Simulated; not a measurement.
{"formula": "C6H6AgNO2", "space_group": "P2_1/c", "property": "spin–orbit splittings at the band edges", "method": {"name": "r²SCAN with spin–orbit coupling", "program": "dft", "known_error": "In our tests on 11 semiconductors with no atom heavier than tellurium, r²SCAN's split-off energies were typically 5% under the measured ones (in Carrier and Wei, arXiv:cond-mat/0403409), while its gaps are usually too narrow, and its spin splittings have had only one test against measurement (Sakano et al., arXiv:1205.3005)."}, "notes": ["The bands, and so the gap, were made self-consistent with spin–orbit coupling, with no atom moved.", "The crystal has an inversion, which with time reversal keeps every level twofold, so no band's spins are split.", "Coordinates of k are in the reciprocal axes of the conventional cell.", "The remaining notes are on the crystal's structure and ground state.", "r²SCAN+rVV10 puts Cu's and Ag's filled d levels too high, so such a compound's gap is typically 0.6 to 1.1 eV too narrow, and can close."], "caution": "The crystal's structure or ground state is in some doubt; see the notes after the results.", "values": {"r²SCAN_gap_without_the_coupling_eV": 3.28, "r²SCAN_gap_with_the_coupling_eV": 3.26, "valence_top_at": "near k = (0.47, 0, −0.17)", "conduction_bottom_at": "Γ", "valence_spin_splitting_meV": 0, "valence_spin_splitting_coefficient_α_eV_Å": 0, "conduction_spin_splitting_meV": 0, "conduction_spin_splitting_coefficient_α_eV_Å": 0}, "structure": {"cell": {"a": 3.662, "b": 13.389, "c": 12.683, "beta": 95.4}, "sites": [["Ag", "4e", 0.0741, 0.124, 0.4298], ["C", "4e", 0.1575, 0.7191, 0.3971], ["C", "4e", 0.2027, 0.6109, 0.3715], ["C", "4e", 0.2281, 0.606, 0.8578], ["C", "4e", 0.2718, 0.7052, 0.8271], ["C", "4e", 0.4217, 0.7225, 0.7275], ["C", "4e", 0.4842, 0.1325, 0.8356], ["O", "4e", -0.0153, 0.2392, 0.0194], ["O", "4e", 0.466, 0.6919, 0.1921], ["N", "4e", 0.1898, 0.523, 0.8815], ["H", "4e", 0.0447, 0.5919, 0.2968], ["H", "4e", 0.1123, 0.5663, 0.4361], ["H", "4e", 0.2625, 0.596, 0.6321], ["H", "4e", 0.3322, 0.1557, 0.9012], ["H", "4e", 0.3296, 0.0777, 0.7858], ["H", "4e", 0.487, 0.594, 0.36]], "relaxed_in": "r²SCAN+rVV10", "starting_structure": "a measured one from the Crystallography Open Database"}, "ground_state": {"method": "r²SCAN+rVV10", "program": "dft", "energy_above_hull_meV_per_atom": 277, "magnetic_order": "none"}, "notes_on_the_results": {"notes": ["Without the coupling, neither edge is a threefold level that lies clear of the other bands, so no split-off energy is given.", "The remaining notes are on the crystal's structure and ground state.", "Its volume ends 5% smaller than in the measured structure from which it began."]}, "run_times": {"this_property": ["r²SCAN single point, 2 runs (64 atoms): 10 s (16 k-points) and 16 s (64 k-points) on 16 vCPUs (AMD EPYC).", "r²SCAN single point with band energies, 3 runs (64 atoms, 16 k-points): from 18 s (bands at 29 k-points) to 30 s (bands at 90 k-points) on 16 vCPUs (AMD EPYC), summing to 68 s.", "r²SCAN+SOC single point with band energies (64 atoms, 16 k-points, with a search for the band edges over many further k-points): 30 s on 16 vCPUs (AMD EPYC).", "Together these used 33 vCPU-minutes."]}}